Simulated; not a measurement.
{"formula": "GaAlO3", "space_group": "C2/m", "property": "elastic stiffness", "method": {"name": "r²SCAN, from the stresses under strains of about 1% with the atoms relaxed, at 0 K", "program": "dft", "known_error": "In our tests of r²SCAN on semiconductors and insulators without moments, the bulk modulus was typically 6% from the measured one (167 crystals), and the shear modulus 4%, mostly too high (57)."}, "notes": ["The constants are the independent ones, in Voigt's notation, with x along a and y in the plane of a and b.", "The first three moduli are a polycrystal's, as Hill's means of Reuss's and Voigt's bounds, and they give the sound speeds and the Debye temperature. The hydrostatic bulk modulus is a single crystal's, in the limit of zero pressure. The minimum conductivity is Cahill's estimate of what vibrations alone would carry in the same solid fully disordered, at high temperature, and isn't the crystal's.", "An elastically stable crystal can still have unstable vibrations.", "The remaining notes are on the crystal's structure and ground state.", "The gap in r²SCAN is typically 20 to 30% too narrow, by our tests."], "structure": {"cell": {"a": 12.003, "b": 2.954, "c": 5.724, "beta": 104.26}, "sites": [["Ga", "4i", 0.0915, 0, 0.2969], ["Al", "4i", 0.3399, 0, 0.1816], ["O", "4i", 0.1651, 0, 0.6174], ["O", "4i", 0.1751, 0, 0.0611], ["O", "4i", 0.4988, 0, 0.2409]], "relaxed_in": "r²SCAN", "starting_structure": "an ordered model of a disordered alloy, made by putting other elements into a structure from the Materials Project or the Crystallography Open Database and relaxing it with the learned potential PET-OMat"}, "values": {"bulk_modulus_GPa": 193, "shear_modulus_GPa": 95.5, "young_modulus_GPa": 246, "poisson_ratio": 0.29, "elastically_stable": true, "elastic_constants_GPa": {"C11": 270, "C12": 115, "C13": 158, "C22": 384, "C23": 75.2, "C33": 402, "C44": 69.4, "C55": 94.8, "C66": 117, "C15": -20.3, "C25": 16.5, "C35": 13.9, "C46": 28.4}, "density_g_per_cm3": 4.89, "hydrostatic_bulk_modulus_GPa": 192, "bulk_modulus_bounds_GPa": [192, 195], "shear_modulus_bounds_GPa": [87.6, 103], "universal_anisotropy_index": 0.92, "bulk_over_shear_modulus": 2.03, "young_moduli_along_x_y_z_GPa": [179, 329, 303], "linear_compressibilities_along_x_y_z_per_TPa": [2.23, 1.68, 1.3], "longitudinal_sound_speed_km_per_s": 8.1, "transverse_sound_speed_km_per_s": 4.42, "mean_sound_speed_km_per_s": 4.93, "debye_temperature_K": 685, "minimum_lattice_thermal_conductivity_W_per_m_K": 2.1}, "ground_state": {"method": "r²SCAN", "program": "dft", "energy_above_hull_meV_per_atom": 2, "magnetic_order": "none"}, "run_times": {"this_property": ["r²SCAN relaxation in a fixed cell for the elastic constants, 9 runs (10 atoms, 200 k-points): from 5 s (4 steps) to 14 s (5 steps) on 16 vCPUs (AMD EPYC), summing to 83 s."]}}